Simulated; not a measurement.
{"material": "amorphous Si₀.₉Ca₀.₁O₁.₉ on 4H-SiC", "family": "amorphous insulators on GaN and silicon carbide", "design": {"channel": "4H-SiC", "host": "Si", "guest": "Ca", "share": 0.1, "nitrogen": 0}, "what": "one cell of amorphous Si₀.₉Ca₀.₁O₁.₉", "formula": "Ca4O76Si36", "method": "Quenched from the melt with the learned potential PET-MAD, which also gave the vibrations, and relaxed with its cell in r²SCAN (our DFT code). The gap with vibrations is from one snapshot, so its difference from the gap at rest is noisy. A gap is at Γ. It passes over one filled level for every 20 anions, and up to as many empty ones that are spread over fewer than ten atoms. The optical permittivity is from r²SCAN in VASP.", "check_against_measurements": {"summary": "Barriers for holes were compared with 18 photoemission values from three groups, mostly of simple oxides on GaN. A change of insulator within one group's values was 0.63 eV off, against 1.03 eV for predicting no change, but among the metal oxides alone it was hardly better than predicting no change. Barriers for electrons failed the same check (1.6 eV off, no better than no change), and oxynitrides, the interface's own dipole and the other properties are unchecked.", "properties": {"barrier for holes": {"bar": "missed, with an error in a change of 0.63 eV, where 0.5 was allowed and predicting no change gives 1.03", "least_change_taken_as_resolved": "0.65 eV"}}, "failed": {"barrier for electrons": "an error in a change of 1.63 eV, against a bar of 0.50 and 1.60 for predicting no change"}}, "known_limit": "Against 12 measured cases on GaN and SiC, ten of this method's conduction edges were within about 0.8 eV, as often high as low. MgO's was about 3 eV too low, and that of an oxide of Al and Ti 1.5 eV too high. So a change in the barrier for electrons between insulators was no better than predicting none.", "caveats": ["By our own rule, a cell is partly crystallised if its cations' strongest Bragg peak is over half a perfect crystal's. Glassy ones have 0.15 to 0.4 of it, and some lie between.", "The hybrid's gaps of these glasses can miss those of real films by about 2 eV either way. Silica's is 9.9 eV against a measured 8.9 (Afanas'ev and Stesmans, 2000), and MgO's barriers on GaN are 2.3 eV for holes and 0.1 for electrons, against a measured 1.2 and 2.8 (Supardan and colleagues, 2019)."], "quench_ps": 13.8, "partly_crystallised": false, "density_g_cm3": 2.09, "optical_permittivity_zz": 2.089, "gap_ev": {"r2scan": 4.916, "hse06": 5.935, "dielectric_dependent_pbe0": 8.957, "dielectric_dependent_pbe0_with_vibrations": 8.633}, "cations": {"Ca": {"anions_around": 5.0, "median_bond_angstrom": 2.321}, "Si": {"anions_around": 4.0, "median_bond_angstrom": 1.617}}, "largest_force_left_ev_angstrom": 0.051, "structure_from_learned_potential": {"lattice_angstrom": [[12.31, 0.0, 0.0], [0.0, 12.31, 0.0], [0.0, 0.0, 12.31]], "sites_fractional": [["O", 0.8465, 0.1432, 0.9212], ["Ca", 0.7988, 0.0289, 0.1176], ["O", 0.7111, 0.429, 0.8328], ["O", 0.7276, 0.2916, 0.6814], ["Si", 0.2101, 0.3709, 0.6959], ["O", 0.6054, 0.2375, 0.8458], ["Si", 0.9521, 0.8858, 0.9418], ["O", 0.8814, 0.4774, 0.7006], ["Si", 0.389, 0.6214, 0.9832], ["O", 0.3251, 0.3075, 0.7038], ["O", 0.2474, 0.0339, 0.8646], ["Si", 0.8405, 0.4523, 0.8236], ["O", 0.2665, 0.0777, 0.2976], ["Si", 0.3747, 0.0236, 0.2484], ["O", 0.8503, 0.1556, 0.2797], ["O", 0.4548, 0.1863, 0.9846], ["Si", 0.3364, 0.6895, 0.6494], ["Si", 0.4446, 0.318, 0.6394], ["O", 0.4523, 0.5437, 0.2187], ["Si", 0.367, 0.8541, 0.0677], ["O", 0.1648, 0.9466, 0.5022], ["O", 0.0659, 0.2219, 0.9438], ["O", 0.4428, 0.1104, 0.1774], ["O", 0.2888, 0.4879, 0.3928], ["O", 0.3809, 0.7122, 0.0934], ["Si", 0.7779, 0.1871, 0.62], ["O", 0.4368, 0.7031, 0.8965], ["O", 0.1814, 0.2708, 0.344], ["Si", 0.2064, 0.8241, 0.4885], ["O", 0.6851, 0.6321, 0.39], ["O", 0.7917, 0.6258, 0.5686], ["Si", 0.6814, 0.3195, 0.189], ["O", 0.3658, 0.6041, 0.5539], ["O", 0.263, 0.638, 0.2509], ["O", 0.8086, 0.3141, 0.1454], ["O", 0.3985, 0.2308, 0.3654], ["O", 0.6646, 0.3045, 0.3156], ["Si", 0.8004, 0.5926, 0.4294], ["Si", 0.524, 0.1421, 0.8822], ["O", 0.0824, 0.621, 0.8622], ["O", 0.4212, 0.4031, 0.539], ["Si", 0.4334, 0.8419, 0.3863], ["Si", 0.2018, 0.5344, 0.3066], ["O", 0.4666, 0.5229, 0.0176], ["Ca", 0.8233, 0.297, 0.4106], ["Si", 0.0238, 0.6476, 0.4422], ["Si", 0.9049, 0.2379, 0.1988], ["O", 0.8376, 0.4698, 0.4248], ["O", 0.931, 0.9377, 0.055], ["O", 0.727, 0.1659, 0.5063], ["O", 0.1889, 0.4445, 0.8034], ["Si", 0.6395, 0.3371, 0.7681], ["O", 0.9074, 0.3461, 0.8661], ["O", 0.9199, 0.6823, 0.7348], ["Si", 0.4724, 0.794, 0.8076], ["Si", 0.0206, 0.1961, 0.6581], ["O", 0.5897, 0.8377, 0.847], ["O", 0.7803, 0.0852, 0.7078], ["O", 0.2592, 0.7835, 0.6034], ["O", 0.1755, 0.4427, 0.2163], ["Si", 0.4973, 0.4557, 0.13], ["Si", 0.1999, 0.5705, 0.8393], ["O", 0.1629, 0.2469, 0.1321], ["Si", 0.5986, 0.9157, 0.9588], ["Si", 0.8555, 0.0656, 0.8112], ["O", 0.6254, 0.4321, 0.1407], ["O", 0.2169, 0.4498, 0.5904], ["O", 0.9312, 0.7565, 0.9344], ["O", 0.4769, 0.8943, 0.0144], ["O", 0.4371, 0.1023, 0.7927], ["O", 0.5012, 0.2125, 0.5989], ["O", 0.6004, 0.0406, 0.9139], ["O", 0.2602, 0.8632, 0.9933], ["Si", 0.4857, 0.214, 0.109], ["Si", 0.1819, 0.9629, 0.9526], ["O", 0.0825, 0.0913, 0.6178], ["O", 0.4544, 0.7498, 0.2887], ["O", 0.2701, 0.5796, 0.952], ["O", 0.9053, 0.6728, 0.3936], ["O", 0.9674, 0.1621, 0.1082], ["Si", 0.3421, 0.0146, 0.7757], ["O", 0.1021, 0.2937, 0.6845], ["Si", 0.9544, 0.6542, 0.8585], ["Ca", 0.5983, 0.679, 0.5322], ["O", 0.2451, 0.151, 0.4978], ["Si", 0.0914, 0.1647, 0.0611], ["O", 0.0896, 0.5652, 0.3633], ["Si", 0.8988, 0.594, 0.6383], ["O", 0.9679, 0.1509, 0.7778], ["O", 0.15, 0.0489, 0.0481], ["O", 0.2701, 0.634, 0.7482], ["O", 0.5295, 0.3888, 0.7187], ["Si", 0.3219, 0.4835, 0.5177], ["O", 0.6934, 0.9031, 0.0414], ["O", 0.9971, 0.3199, 0.2489], ["Si", 0.9473, 0.2279, 0.892], ["O", 0.8798, 0.9436, 0.8405], ["O", 0.9091, 0.2236, 0.5944], ["O", 0.8792, 0.5528, 0.8989], ["O", 0.4585, 0.7263, 0.6936], ["Si", 0.1295, 0.3213, 0.2364], ["O", 0.5059, 0.8194, 0.4875], ["O", 0.3021, 0.8247, 0.4004], ["Ca", 0.5588, 0.1918, 0.43], ["O", 0.4383, 0.3366, 0.1344], ["O", 0.3879, 0.8926, 0.7951], ["Si", 0.2801, 0.1875, 0.3754], ["O", 0.288, 0.0239, 0.6585], ["O", 0.3388, 0.9183, 0.1757], ["O", 0.1032, 0.7524, 0.454], ["Si", 0.1987, 0.0531, 0.568], ["O", 0.077, 0.9078, 0.8994], ["O", 0.6176, 0.2185, 0.1242], ["Si", 0.3898, 0.6581, 0.2261], ["O", 0.4526, 0.9674, 0.34], ["O", 0.0068, 0.5937, 0.5627]]}, "structure_after_r2scan": {"lattice_angstrom": [[11.974, -0.177, -0.092], [-0.177, 12.14, 0.096], [-0.092, 0.096, 13.053]], "sites_fractional": [["O", 0.8423, 0.1514, 0.9019], ["Ca", 0.8068, 0.9783, 0.1514], ["O", 0.7176, 0.4333, 0.8245], ["O", 0.7301, 0.2903, 0.6856], ["Si", 0.2144, 0.3786, 0.6905], ["O", 0.6139, 0.2422, 0.8526], ["Si", 0.9459, 0.8945, 0.931], ["O", 0.8891, 0.4824, 0.6987], ["Si", 0.3861, 0.6243, 0.9821], ["O", 0.3254, 0.3067, 0.6983], ["O", 0.2558, 0.0459, 0.8715], ["Si", 0.8503, 0.4567, 0.815], ["O", 0.2595, 0.0568, 0.3088], ["Si", 0.361, 0.015, 0.2411], ["O", 0.8369, 0.1304, 0.2657], ["O", 0.4537, 0.1944, 0.9842], ["Si", 0.3572, 0.6915, 0.6529], ["Si", 0.4473, 0.3123, 0.6393], ["O", 0.4394, 0.5412, 0.2082], ["Si", 0.3506, 0.855, 0.0676], ["O", 0.1791, 0.9436, 0.5172], ["O", 0.0638, 0.2248, 0.9487], ["O", 0.4011, 0.1096, 0.1604], ["O", 0.3044, 0.5059, 0.4047], ["O", 0.366, 0.7101, 0.0888], ["Si", 0.7753, 0.1916, 0.6179], ["O", 0.4388, 0.7068, 0.9002], ["O", 0.1678, 0.2438, 0.3456], ["Si", 0.22, 0.8236, 0.4896], ["O", 0.6817, 0.6138, 0.3985], ["O", 0.7929, 0.6227, 0.5669], ["Si", 0.6708, 0.3151, 0.194], ["O", 0.3992, 0.6024, 0.5696], ["O", 0.2526, 0.6338, 0.252], ["O", 0.7973, 0.3048, 0.147], ["O", 0.3945, 0.2248, 0.3529], ["O", 0.67, 0.3074, 0.3152], ["Si", 0.8006, 0.5799, 0.4388], ["Si", 0.5303, 0.1469, 0.8953], ["O", 0.0905, 0.6351, 0.8377], ["O", 0.4291, 0.3958, 0.5382], ["Si", 0.4411, 0.84, 0.3694], ["Si", 0.2044, 0.5307, 0.3223], ["O", 0.4647, 0.527, 0.0194], ["Ca", 0.834, 0.2868, 0.4021], ["Si", 0.0291, 0.645, 0.4505], ["Si", 0.8909, 0.2215, 0.193], ["O", 0.842, 0.4575, 0.4422], ["O", 0.9259, 0.9348, 0.0414], ["O", 0.7235, 0.1786, 0.5081], ["O", 0.193, 0.449, 0.7924], ["Si", 0.6443, 0.3359, 0.7685], ["O", 0.9223, 0.3523, 0.8533], ["O", 0.9164, 0.6924, 0.7264], ["Si", 0.4747, 0.8017, 0.8165], ["Si", 0.0239, 0.1963, 0.6573], ["O", 0.5889, 0.8537, 0.8637], ["O", 0.778, 0.0851, 0.7], ["O", 0.279, 0.7764, 0.5941], ["O", 0.1737, 0.4312, 0.2455], ["Si", 0.4868, 0.455, 0.1259], ["Si", 0.2067, 0.5756, 0.828], ["O", 0.1536, 0.2494, 0.1387], ["Si", 0.593, 0.9199, 0.9755], ["Si", 0.8493, 0.0701, 0.803], ["O", 0.6162, 0.4288, 0.1451], ["O", 0.2284, 0.4603, 0.591], ["O", 0.9383, 0.7629, 0.9178], ["O", 0.4633, 0.9005, 0.0189], ["O", 0.4516, 0.1018, 0.8026], ["O", 0.4996, 0.2055, 0.6004], ["O", 0.6058, 0.0493, 0.9403], ["O", 0.2449, 0.8674, 0.9918], ["Si", 0.4649, 0.2136, 0.1067], ["Si", 0.179, 0.9765, 0.9509], ["O", 0.0884, 0.0951, 0.6155], ["O", 0.4502, 0.748, 0.2761], ["O", 0.2671, 0.5793, 0.9411], ["O", 0.9071, 0.6645, 0.4012], ["O", 0.9578, 0.1574, 0.1041], ["Si", 0.3455, 0.0203, 0.7842], ["O", 0.1026, 0.3015, 0.6778], ["Si", 0.9596, 0.6649, 0.8425], ["Ca", 0.603, 0.6804, 0.5283], ["O", 0.2596, 0.1453, 0.4979], ["Si", 0.0847, 0.1685, 0.0622], ["O", 0.0944, 0.5573, 0.3832], ["Si", 0.9021, 0.5997, 0.6375], ["O", 0.9752, 0.1523, 0.7738], ["O", 0.1512, 0.0569, 0.0457], ["O", 0.287, 0.637, 0.7454], ["O", 0.5322, 0.3837, 0.717], ["Si", 0.3384, 0.4892, 0.523], ["O", 0.6805, 0.8904, 0.0598], ["O", 0.9845, 0.302, 0.2531], ["Si", 0.9526, 0.2307, 0.8811], ["O", 0.865, 0.9468, 0.8374], ["O", 0.9109, 0.2226, 0.5954], ["O", 0.8885, 0.5586, 0.8858], ["O", 0.4754, 0.7406, 0.7041], ["Si", 0.1212, 0.3072, 0.2462], ["O", 0.5223, 0.8186, 0.4615], ["O", 0.3087, 0.8268, 0.3989], ["Ca", 0.553, 0.2229, 0.4365], ["O", 0.4176, 0.3375, 0.1257], ["O", 0.3805, 0.8927, 0.8002], ["Si", 0.2771, 0.1711, 0.3756], ["O", 0.2913, 0.0361, 0.6724], ["O", 0.3185, 0.9076, 0.1736], ["O", 0.1101, 0.7538, 0.4553], ["Si", 0.2089, 0.0552, 0.5758], ["O", 0.0694, 0.9358, 0.8898], ["O", 0.5947, 0.2141, 0.1429], ["Si", 0.3794, 0.6567, 0.2169], ["O", 0.4582, 0.963, 0.3144], ["O", 0.0133, 0.601, 0.5684]]}, "run_times": ["r²SCAN and HSE06 on the channel's crystal in our DFT code (8 atoms): 8 s on 16 vCPUs (Intel Xeon).", "melt, quench and vibrations of the glass with PET-MAD, 6 runs (116 atoms): 1,632 to 4,626 s each on 4 vCPUs (AMD EPYC, Intel Xeon).", "r²SCAN relaxation of the glass in our DFT code, 6 runs (116 atoms): 121 to 606 s each on 16 vCPUs (AMD EPYC, Intel Xeon).", "levels of the glass in our DFT code, once with HSE06 and twice with dielectric-dependent PBE0, 6 runs (116 atoms): 192 to 542 s each on 16 vCPUs (AMD EPYC, Intel Xeon).", "melt and quench of the insulator on the channel with PET-MAD, 10 runs (290 atoms): 1,148 to 2,183 s each on 16 vCPUs (AMD EPYC, Intel Xeon).", "r²SCAN relaxation of the stack in our DFT code, 10 runs (386 atoms): 177 to 336 s each on 16 vCPUs (AMD EPYC, Intel Xeon)."]}